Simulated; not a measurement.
{"formula": "Sr4Ti3VO12", "space_group": "I4/mmm", "property": "relaxed structure and formation energy", "method": {"name": "r²SCAN+U (U = 1.4 eV on Ti and 1 eV on V)", "program": "dft", "known_error": "On oxides and halides with a U in our tests, it missed measured formation enthalpies by 0.03 eV per atom and volumes by 1% on average. Its competing phases and elements may have used any of our builds. Put on one zero, their energies agreed within 0.13 meV per atom in nine of ten, but about one magnetic run in fifty ended in another state."}, "notes": ["A learned potential took the relaxation's first steps, and DFT finished it. No distortion of lower symmetry was looked for, except any that an order of spins or orbitals brings, so the crystal may be unstable against one.", "The hull is built from a list of measured and predicted phases of these elements, in the same method. Most of those were relaxed by a learned potential and then loosely by DFT, which in a few left the potential's cell as it was.", "The energies of the metals with a U, and of O₂, F₂ and Cl₂, each have a shift that is fitted to measured formation enthalpies.", "A label such as Ti1 counts that element's sites, in the structure's order.", "The formation energy is relative to fcc Sr (ferromagnetic in r²SCAN, unlike the real metal; the moments lower that metal by about 8 meV per Sr atom), Ti's fitted energy, V's fitted energy and O₂'s fitted energy.", "Our list of phases has no other structure of this formula, so none was compared.", "In our tests on six oxides and oxyhalides of Ti or V with one d electron, the gap in r²SCAN with a U was 0.1 to 0.7 eV too narrow in three, but about 0.8 too wide in the three whose measured gaps are only 0.1 to 0.2 eV.", "r²SCAN+U can choose the wrong magnetic order, or give one to a crystal that really has none.", "A U can give moments to a compound with one d electron that really has none, as it does the metal SrVO₃, and VO₂, whose ions really pair.", "With a U, an order of the d orbitals can distort a crystal far more than it really does."], "caution": "Some of these results are doubtful; see the notes after them.", "values": {"formation_energy_eV_per_atom": -3.326, "energy_above_hull_meV_per_atom": 5, "band_gap_eV": 0.84, "density_g_per_cm3": 5.17, "volume_Å3_per_atom": 11.83, "magnetic_order": "antiferromagnetic", "kind_of_order_is_decided_in_this_method": false, "net_moment_μB_per_formula_unit": 0.0, "dimensions_of_bonding": 3, "is_polar": false, "nearest_neighbours_Å": {"V–O": 1.92, "Ti–O": 1.94, "Sr–O": 2.75}, "neighbours": {"Sr": "12 O (4 at 2.75 and 8 at 2.76 Å) [SrO₁₂ cuboctahedron]", "Ti1 and Ti2": "6 O at 1.94 to 1.97 Å [TiO₆ octahedron]", "V": "6 O (4 at 1.92 and 2 at 1.96 Å) [VO₆ octahedron]", "O1 and O3": "2 Ti at 1.94 to 1.95 Å (180° apart) and 4 Sr at 2.75 to 2.76 Å", "O2 and O4": "1 Ti at 1.95 to 1.97 Å, 1 V at 1.92 to 1.96 Å (Ti–O–V 180°) and 4 Sr at 2.75 to 2.76 Å"}, "shortest_distances_of_other_pairs_Å": {"Sr–Ti": 3.37, "Sr–V": 3.37, "Sr–Sr": 3.89, "Ti–Ti": 3.89, "Ti–V": 3.89}, "lowest_mixture_of_other_formulas": [{"formula": "SrTiO3", "space_group": "I4/mcm", "share_of_atoms": 0.75, "formation_energy_eV_per_atom": -3.459, "structure_is_from": "the Materials Project"}, {"formula": "Sr3V2O8", "space_group": "R-3m", "share_of_atoms": 0.163, "formation_energy_eV_per_atom": -3.057, "structure_is_from": "the Materials Project"}, {"formula": "SrV2O4", "space_group": "Pmmn", "share_of_atoms": 0.087, "formation_energy_eV_per_atom": -2.745, "structure_is_by_analogy": true}], "energy_above_that_mixture_meV_per_atom": 5}, "structure": {"cell": {"a": 7.781, "c": 7.817}, "sites": [["Sr", "8f", 0.25, 0.25, 0.25], ["Ti", "2a", 0, 0, 0], ["Ti", "4c", 0, 0.5, 0], ["V", "2b", 0, 0, 0.5], ["O", "4d", 0, 0.5, 0.25], ["O", "4e", 0, 0, 0.2495], ["O", "8i", 0.251, 0, 0], ["O", "8j", 0.2531, 0.5, 0]], "relaxed_in": "r²SCAN+U (U = 1.4 eV on Ti and 1 eV on V)", "before_relaxation": {"source": "a calculated one from the Alexandria database", "space_group": "Im-3m", "cell": {"a": 7.865}, "sites": [["Sr", "8c", 0.25, 0.25, 0.25], ["Ti", "6b", 0, 0.5, 0.5], ["V", "2a", 0, 0, 0], ["O", "12d", 0.25, 0, 0.5], ["O", "12e", 0.2479, 0, 0]]}}, "notes_on_the_results": {"notes": ["The lowest orders that were compared lie within 1 meV per magnetic atom of each other, so in this method the crystal would order only below about 10 K, if at all, unless other pairs of spins couple more strongly.", "The crystal's structure is within 0.1 Å of space group Im-3m.", "The crystal's relaxation began in space group Im-3m with 20 atoms in the primitive cell, and didn't keep that symmetry.", "Through its 12 O, Sr shares faces with 6 Sr, 6 Ti and 2 V, and corners with 12 Sr. Through its 6 O, each Ti shares faces with 8 Sr, and corners with 4 Ti (Ti–O–Ti 180°) and 2 V. Through its 6 O, V shares faces with 8 Sr, and corners with 6 Ti.", "The magnetic order is undecided, since the lowest states are too close to rank with confidence.", "The gap depends on the order: in r²SCAN+U and on the same k-points, another state, with a net moment of 1.0 μB per formula unit, has a gap that is 0.16 eV narrower.", "Occupations of the d shells' natural orbitals, out of 1 for each spin, with U = 1.4 eV on Ti and 1 eV on V: Ti2, 0.29, 0.28, 0.19, 0.18 × 2 in both spins; Ti1, majority 0.29 × 2, 0.21, 0.18 × 2 and minority 0.29 × 2, 0.18 × 3; V, majority 0.96, 0.34, 0.32, 0.22 × 2 and minority 0.31, 0.30, 0.19 × 2, 0.14.", "The electrons with a U may settle in several states, and this is the lowest that a search found in this cell. The orbitals with a U have less symmetry than the starting structure, and the atoms were free to follow.", "Whether the band gap is direct is left open, since the calculated cell, of 40 atoms, is nearly 8 copies of a smaller one, whose bands it folds together."]}, "run_times": {"relaxation_and_ground_state": ["The learned potential PET-OMat, first guess at the structure, which DFT may not use (20 atoms): 8 s on 4 vCPUs (AMD EPYC).", "r²SCAN+U single point (20 atoms, 32 k-points, spin-polarised): 22 s on 4 vCPUs (AMD EPYC).", "r²SCAN+U search for the lowest filling of the orbitals, 3 runs (spin-polarised, light settings): from 36 s (40 atoms, 8 k-points) to 3.3 min (20 atoms, 3×3×3 k-mesh) on 4 vCPUs (AMD EPYC), summing to 7.1 min.", "r²SCAN+U single point, 9 runs: from 15 s (20 atoms, 32 k-points, spin-polarised) to 31 s (40 atoms, 16 k-points, spin-polarised, light settings) on 4 vCPUs (AMD EPYC), summing to 3.2 min.", "r²SCAN+U single point, 4 runs (spin-polarised): from 17 s (20 atoms, 6×6×6 k-mesh) to 38 s (40 atoms, 96 k-points) on 16 vCPUs (AMD EPYC), summing to 95 s.", "r²SCAN+U relaxation, 4 runs (20 atoms, spin-polarised): from 17 s (5×5×5 k-mesh, 5 steps) to 24 s (72 k-points, 6 steps) on 16 vCPUs (AMD EPYC), summing to 78 s.", "r²SCAN+U single point with band energies, 2 runs (40 atoms, 96 k-points, spin-polarised): 41 s (bands at 12 k-points) and 64 s (bands at 55 k-points) on 16 vCPUs (AMD EPYC).", "Together these used 2.0 vCPU-hours."]}}